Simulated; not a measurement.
{"formula": "SmRu2B2", "space_group": "Fddd", "property": "electric field gradients and quadrupole couplings", "method": {"name": "r²SCAN", "program": "our DFT code", "known_error": "In our tests on 74 crystals, 83 quadrupole couplings of various elements lay typically 10% from the measured ones, and within 25% four times in five, though small ones can be far off."}, "notes": ["The gradients are for atoms at rest. Vzz is the tensor's principal value of largest size. A coupling is the size of eQVzz/h, for the isotope's tabulated quadrupole moment Q (Stone, IAEA, INDC(NDS)-0833, 2021).", "In our tests on five metals of lanthanides with 4f in the core, each relaxed in both codes, our DFT code's and VASP's gradients at atoms other than the lanthanide and Pt differed by up to a quarter, and small ones and their asymmetries by more.", "Any hyperfine field from the 4f moments of Sm is left out.", "The remaining notes are on the crystal's structure and ground state.", "Sm is calculated as trivalent, with its 4f electrons held in the core, so their moment and levels are left out. Its PAW file is pslibrary's, regenerated with an added f projector that was set by agreement with VASP."], "caution": "Some of these results are doubtful; see the notes after them.", "values": {"sites": {"Sm": {"Vzz_1e21_V_per_m2": null}, "Ru": {"Vzz_1e21_V_per_m2": 11.5, "asymmetry": 0.63, "isotope": "101Ru", "quadrupole_coupling_size_MHz": 128, "highest_NQR_line_MHz": 35.9}, "B": {"Vzz_1e21_V_per_m2": -1.17, "asymmetry": 0.64, "Vzz_axis": "at 18° to its shortest bond (to Ru)", "isotope": "11B", "quadrupole_coupling_size_MHz": 1.15, "highest_NQR_line_MHz": 0.611}}}, "structure": {"origin_choice": 2, "cell": {"a": 6.549, "b": 9.025, "c": 9.856}, "sites": [["Sm", "8a", 0.125, 0.125, 0.125], ["Ru", "16g", 0.125, 0.125, 0.4876], ["B", "16f", 0.125, 0.4399, 0.125]], "relaxed_in": "r²SCAN", "starting_structure": "a calculated one from the Materials Project"}, "ground_state": {"method": "r²SCAN", "program": "our DFT code", "energy_above_hull_meV_per_atom": 0, "magnetic_order_without_4f_moments": "none"}, "notes_on_the_results": {"notes": ["In 10²¹ V/m², Vzz comes out as −6.84 (asymmetry 0.74) at Sm. That isn't given as a value, since the 4f electrons are frozen as a round shell, which leaves out their own gradient.", "By Löwdin's projections, B's p orbital along the axis of Vzz holds 0.91 electrons, and the two across it 0.80 each on average. These counts move charge from anions to cations, so they compare only between sites with like neighbours, and to about 0.03 electron. In our tests an imbalance of under 0.2 electron followed the gradient poorly.", "At Ru, a coarser mesh of k-points may change the gradient by up to a quarter, or by 0.04 × 10²¹ V/m² where it is small."]}, "run_times": {"this_property": ["Our DFT code, r²SCAN single point with electric field gradients, 2 runs (10 atoms): 10 s (1,372 k-points) and 21 s (2,592 k-points) on 16 vCPUs (AMD EPYC).", "Our DFT code, r²SCAN single point (10 atoms, 9×9×9 k-mesh): 29 s on 4 vCPUs (AMD EPYC).", "Together these used 10 vCPU-minutes."]}}